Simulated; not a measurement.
{"formula": "Ba2La2Sb2O", "space_group": "I4/mmm", "property": "magnetic moments under pressure", "method": {"name": "r²SCAN+rVV10, from cells of slightly less and more volume with the shape and atoms relaxed, at 0 K", "program": "dft", "known_error": "In our tests of r²SCAN on three strongly magnetic metals, the net moment's fall with pressure was within 12% of the measured one in two of them, but three times too small in YFe₂, and in 29 crystals whose d ln m/d ln V was 1 or more, another meta-GGA found no magnetic order in half, and typically differed by a factor of two in the rest."}, "notes": ["The values leave out spin–orbit coupling."], "caution": "The crystal's structure or ground state is in some doubt; see the notes after the results.", "values": {"log_moment_slope_with_log_volume": -9.88, "hydrostatic_bulk_modulus_GPa": 47.6}, "structure": {"cell": {"a": 4.927, "c": 18.624}, "sites": [["Ba", "4e", 0, 0, 0.1758], ["La", "4c", 0, 0.5, 0], ["Sb", "4e", 0, 0, 0.3712], ["O", "2a", 0, 0, 0]], "relaxed_in": "r²SCAN+rVV10", "starting_structure": "a guess, made by putting other elements into another crystal's structure, and relaxing or resizing it with learned potentials"}, "ground_state": {"method": "r²SCAN+rVV10", "program": "dft", "energy_above_hull_meV_per_atom": 18, "magnetic_order": "ferromagnetic", "kind_of_order_is_decided_in_this_method": false}, "notes_on_the_results": {"notes": ["With 2% less and more volume (steps of 0.02 in ln V), and the shape and atoms relaxed, in the same magnetic order, the pressure changes by +1.00 and −0.90 GPa, which is a bulk modulus of 47.6 GPa. Each 1% of volume changes a by 0.20% and c by 0.59%.", "The integral of the spin density's size, which is 0.07 μB per atom, changes by +20.54% when squeezed and by −18.98% when stretched, so d ln m/d ln V is −9.88. The net moment changes by +0.097 and −0.090 μB per formula unit.", "The remaining notes are on the crystal's structure and ground state.", "DFT often gives a metal weak moments that the real one lacks, so this one's may not be real."]}, "run_times": {"this_property": ["r²SCAN+rVV10 relaxation in a fixed cell, 7 runs (7 atoms, 392 k-points, spin-polarised): from 16 s (1 step) to 33 s (4 steps) on 16 vCPUs (AMD EPYC), summing to 2.5 min."]}}